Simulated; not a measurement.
{"formula": "NbW2Se4S2", "space_group": "R3m", "property": "magnetic ground state among collinear orders", "method": {"name": "r²SCAN+rVV10", "program": "dft", "known_error": "On metals with no moment on V to Ni or in an f shell in our tests, it told rightly whether a magnet has a net moment or is an antiferromagnet in 4 of 7, gave moments to 7 of 18 that have no magnetic order, and made weak magnets' moments several times too large. Its competing phases and elements may have used any of our builds. Put on one zero, their energies agreed within 0.13 meV per atom in nine of ten, but about one magnetic run in fifty ended in another state."}, "notes": ["The moments are spins alone, and a site's is that within a sphere whose radius is about 0.4 of its atom's shortest bond.", "The values with spin–orbit coupling rest on a further run, with no atom moved and the spins started along c. All the others leave it out."], "caution": "Some of these results are doubtful; see the notes after them.", "structure": {"cell": {"a": 3.316, "c": 57.546}, "sites": [["Nb", "3a", 0, 0, 0], ["W", "3a", 0, 0, 0.2232], ["W", "3a", 0, 0, 0.7766], ["Se", "3a", 0, 0, 0.0811], ["Se", "3a", 0, 0, 0.1387], ["Se", "3a", 0, 0, 0.8611], ["Se", "3a", 0, 0, 0.9187], ["S", "3a", 0, 0, 0.3061], ["S", "3a", 0, 0, 0.3606]], "relaxed_in": "r²SCAN+rVV10", "starting_structure": "a calculated one from the Alexandria database"}, "values": {"magnetic_order": "antiferromagnetic", "kind_of_order_is_decided_in_this_method": false, "net_moment_μB_per_formula_unit": 0.0, "site_moments_μB": {"Nb": [0.4, -0.4]}, "with_spin_orbit": {"sizes_of_spin_moments_μB": {"Nb": 0.38}}, "without_it_on_the_same_k_points": {"sizes_of_spin_moments_μB": {"Nb": 0.4}}}, "ground_state": {"method": "r²SCAN+rVV10", "program": "dft", "energy_above_hull_meV_per_atom": 28}, "notes_on_the_results": {"notes": ["The crystal's relaxation began in space group P3m1 with 9 atoms in the primitive cell, and didn't keep that symmetry.", "The magnetic order is undecided, since the lowest states are too close to rank with confidence. One of them has a net moment of 0.8 μB per formula unit, and the values are for another. Spins are parallel out to 18.46 Å, and opposed in all of the Nb–Nb pairs at 19.28 Å and in all at 19.56 Å. The spins form alternating (001) layers, 19.2 Å apart. DFT often gives a metal weak moments that the real one lacks, so this one's may not be real.", "This is the lowest state found from 17 collinear starts. With the two compared states relaxed and with the full k-points, this state lies 0.4 meV per Nb below parallel spins.", "The starting structure's symmetry leaves electrons in a partly filled degenerate level, so strains that split it were tried too, and led to this state. Parallel spins weren't found with the same distortion, so the small difference between the two may hold more than a coupling of the spins."]}}